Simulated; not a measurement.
{"formula": "Zr5Ge3", "space_group": "P6_3/mcm", "property": "surface energy and work function", "of": {"face": "(0 0 0 1)", "termination": "half a plane of Zr, with Zr3Ge3 at 1.40 Å beneath it as cut"}, "method": {"name": "r²SCAN on a slab", "program": "dft", "known_error": "In our r²SCAN tests, work functions were 0.2 eV too low on average and up to 0.7 (37 faces of 16 crystals), and five elements' mean surface energies within 21% of measurement; compounds' are untested."}, "notes": ["The surface stress is rough: in our test on one face of a metal, it went from 0.8 to 1.9 N/m with the mesh and the thickness.", "The cut leaves half of one plane on each side, and a face that ends in a whole plane can have very different values.", "The cut breaks 24.7 Zr–Zr (2.81 to 3.48 Å) and 21.2 Zr–Ge (2.87 to 3.01 Å) bonds per nm², for the two new faces together.", "The slab is bare and stoichiometric. A learned potential (PET-OMat) chose its cut and starting positions, from which r²SCAN relaxed it. A reconstruction may have been missed, and no other thickness was tried."], "structure": {"cell": {"a": 8.085, "c": 5.613}, "sites": [["Zr", "4d", "1/3", "2/3", 0], ["Zr", "6g", 0.2541, 0, 0.25], ["Ge", "6g", 0.6126, 0, 0.25]], "relaxed_in": "r²SCAN", "starting_structure": "a calculated one from the Materials Project", "slab": {"atoms": 64, "thickness_A": 11.2, "surface_cell": {"a": 8.09, "b": 14.0, "gamma": 90.0}}}, "values": {"surface_energy_J_per_m2": 1.78, "work_function_eV": 3.26, "tensile_surface_stress_averaged_over_directions_N_per_m": 1.9, "outer_atoms_move_out_from_slab_middle_A": {"Zr": -0.07}}, "ground_state": {"method": "r²SCAN", "program": "dft", "energy_above_hull_meV_per_atom": 0, "magnetic_order": "none"}, "notes_on_the_results": {"notes": ["Another cut of this face gives 1.78 J/m², as the mean of its two sides."]}, "run_times": {"this_property": ["The learned potential PET-OMat, first guess at the structure, which DFT may not use (16 atoms): 10 s on 4 vCPUs (AMD EPYC).", "The learned potential PET-OMat, screening and relaxations of candidate slabs, 3 runs (at most 112 atoms): from 45 s (1 face) to 1.8 min (11 faces) on 16 vCPUs, summing to 3.5 min.", "r²SCAN relaxation in a fixed cell, 5 runs (cell with vacuum): from 71 s (32 atoms, 35 k-points, 3 steps) to 9.3 min (48 atoms, 20 k-points, 6 steps) on 16 vCPUs, summing to 27 min.", "r²SCAN single point, 9 runs: from 14 s (16 atoms, 588 k-points) to 3.3 min (48 atoms, 42 k-points, cell with vacuum) on 16 vCPUs (AMD EPYC), summing to 12 min.", "Together these used 11 vCPU-hours.", "These runs were for 5 cuts of its faces together."]}}